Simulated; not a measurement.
{"material": "amorphous Si₆₃Ti₁₉Ba₁₈ oxide", "family": "silicate glasses and oxynitrides", "design": {"base": "Si", "second": "Ba", "second_percent": 18, "third": "Ti", "third_percent": 19, "fourth": null, "fourth_percent": 0, "nitrogen": 0}, "nominal_atomic_percent": {"Ba": 6.38, "O": 64.54, "Si": 22.34, "Ti": 6.74}, "method": "The learned potential PET-MAD-S 1.6 cooled 6 melts of about 99 atoms (starting temperature 3600 to 4200 K) at 79 to 93 K/ps, with its pressure corrected to DFT's, to 45% of their starting temperature, and then to 300 K in a few ps. r²SCAN+rVV10 then relaxed each glass's atoms and volume at 0 K. Springs kept the hot anions from pairing. So fast a quench leaves more disorder than a real glass has, and the composition may really crystallise or unmix. VASP then calculated the cells in r²SCAN+rVV10 at one k-point, without spin. A cell counts as relaxed if no force is over 0.15 eV/Å. A learned potential proposes how the ions follow a strain or a field, and directions in which it slides are pinned. That can leave one cell's modulus a fifth too high. The moduli are Voigt's averages, an upper bound. Neighbours are counted within 1.32 times the cation's usual distance to its three nearest anions, and their means are over the cations. The mean bond length averages each kind of bond's median. The formation energy is from the elements' crystals and molecules, whose runs had their own cutoff and k-meshes, with no correction. The electrons' responses are plain r²SCAN's. The spectrum is of independent electrons on a finer mesh, with the empty bands raised by HSE06's shift. Tauc's line is fitted where α is 30,000 to 200,000 per cm, and no gap is given where it ends well below the cells' lowest transitions. The index is at 633 nm, from ε∞ in a finite field, with that spectrum's dispersion.", "check_against_measurements": {"summary": "Against measurements on dense films and bulk glasses of oxides and oxynitrides, this method's mean error, and its root-mean-square error in a change, were: density 1% low and 5% (45 cases); Young's modulus 18% low and 21% (29 cases); index 1% high and 3% (34 cases); dielectric constant κ 3% low and 37% (76 cases); Tauc gap 13% low and 23% (31 cases, and 1 with no value). Over amorphous materials of all sorts, they were 1% high and 2% for 50 bond lengths, and 1% high and 13% for 53 coordination numbers. No formation energy or thermal conductivity was compared.", "properties": {"density": {"bar": "met", "least_change_taken_as_resolved": "12%"}, "Young's modulus": {"bar": "missed, with an error in a change of 21% (23% among films), against a bar of 11% and 64% for predicting no change", "least_change_taken_as_resolved": "26%"}, "refractive index": {"bar": "missed, with an error in a change of 4.1% among films, against a bar of 3.5% and 19% for predicting no change", "least_change_taken_as_resolved": "7%"}, "dielectric constant κ": {"bar": "missed, with an error in a change of 37% (45% among films), against a bar of 15% and 90% for predicting no change", "least_change_taken_as_resolved": "57%"}, "Tauc gap": {"bar": "missed, with an error in a change of 23%, against a bar of 9% and 39% for predicting no change", "least_change_taken_as_resolved": "26%"}, "mean bond length": {"bar": "missed, with an error in a change of 2.7% among films, against a bar of 2% and 22% for predicting no change", "least_change_taken_as_resolved": "4%"}, "mean coordination number": {"bar": "missed, with an error in a change of 13% (15% among films), against a bar of 10% and 69% for predicting no change", "least_change_taken_as_resolved": "17%"}}}, "density_g_per_cm3": {"mean": 3.155, "standard_error": 0.057, "cells": 6}, "youngs_modulus_gpa": {"mean": 55.176, "standard_error": 3.426, "cells": 6}, "refractive_index": {"mean": 1.671, "standard_error": 0.008, "cells": 4}, "static_dielectric_constant": {"mean": 7.983, "standard_error": 0.451, "cells": 4}, "tauc_gap_ev": {"mean": 4.602, "standard_error": 0.141, "cells": 4}, "mean_coordination": {"mean": 4.739, "standard_error": 0.043, "cells": 6}, "mean_bond_length_angstrom": {"mean": 2.003, "standard_error": 0.008, "cells": 6}, "formation_energy_ev_per_atom": {"mean": -3.103, "standard_error": 0.008, "cells": 6}, "reuss_lower_bound_on_youngs_modulus_gpa": 48.007, "neighbours": {"Ba": {"O": {"number": 7.289, "median_distance_angstrom": 2.815}}, "O": {"Ba": {"number": 0.721, "median_distance_angstrom": 2.815}, "Si": {"number": 1.388, "median_distance_angstrom": 1.626}, "Ti": {"number": 0.495, "median_distance_angstrom": 1.877}}, "Si": {"O": {"number": 4.008, "median_distance_angstrom": 1.626}}, "Ti": {"O": {"number": 4.75, "median_distance_angstrom": 1.877}}}, "spectrum": {"note": "Near and below the gap it includes the defect states that so fast a quench leaves.", "photon_energy_ev": [3.6, 4.1, 4.6, 5.1, 5.6, 6.1, 6.6, 7.1, 7.6], "epsilon_2": [0.0, 0.0, 0.006, 0.087, 0.445, 0.894, 1.109, 1.405, 1.53]}, "notes_on_the_results": {"remarks": ["HSE06's highest filled and lowest empty levels at Γ, which may be a defect's, lie 4.24, 4.25, 4.31, 4.32 eV apart in the cells. It puts the six levels on each side of the gap 1.30 eV further apart, on average, than r²SCAN does.", "Tauc's line is fitted to the cells' mean r²SCAN spectrum of independent electrons, raised by that much, where α is 30,000 to 200,000 cm⁻¹. α first reaches 10,000 cm⁻¹ at 5.10 eV and 100,000 cm⁻¹ at 5.95 eV.", "The cells' own indices are 1.675, 1.689, 1.650, 1.670, and those cells' mean density is 3.219 g/cm³."]}, "run_times": ["melt and quench on the learned potential PET-MAD-S 1.6 (with VASP's single points, to correct its pressure), 6 runs (98 to 101 atoms): 5,660 to 8,773 s each on 4 vCPUs (AMD EPYC).", "r²SCAN+rVV10 relaxation in VASP, 6 runs (98 to 101 atoms): 350 to 4,278 s each on 16 vCPUs (AMD EPYC, Intel Xeon).", "r²SCAN response to a field in VASP, 4 runs (98 to 99 atoms): 1,610 to 4,553 s each on 16 vCPUs (AMD EPYC).", "r²SCAN response to a field in VASP (again, by damped steps, as the Born charges had missed their sum rule), 2 runs (99 atoms): 2,405 to 3,394 s each on 16 vCPUs (AMD EPYC).", "r²SCAN+rVV10 force constants in VASP, 4 runs (98 to 99 atoms): 550 to 1,632 s each on 16 vCPUs (AMD EPYC, Intel Xeon).", "r²SCAN+rVV10 elastic constants in VASP, 6 runs (98 to 101 atoms): 1,062 to 1,718 s each on 16 vCPUs (AMD EPYC, Intel Xeon).", "HSE06 levels in VASP, 4 runs (98 to 99 atoms): 244 to 521 s each on 16 vCPUs (AMD EPYC, Intel Xeon).", "r²SCAN optical spectrum in VASP, 4 runs (98 to 99 atoms): 747 to 1,899 s each on 16 vCPUs (AMD EPYC, Intel Xeon)."]}